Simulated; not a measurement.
{"formula": "PdAuZn", "space_group": "Cm", "property": "electric field gradients and quadrupole couplings", "method": {"name": "r²SCAN", "program": "our DFT code", "known_error": "These runs use's own PAW data, which differ from the ground state's."}, "notes": ["The gradients are for atoms at rest. Vzz is the tensor's principal value of largest size. A coupling is the size of eQVzz/h, for the isotope's tabulated quadrupole moment Q (Stone, IAEA, INDC(NDS)-0833, 2021). A site's number counts its element's sites in the structure's order.", "Spin–orbit coupling is left out, which can move the gradients at and beside Au. In our tests it moved some heavy elements' by next to nothing, and Bi's in Bi₂Se₃ by over half."], "caution": "Some of these results are doubtful; see the notes after them.", "values": {"sites": {"Pd1": {"Vzz_1e21_V_per_m2": 3.81, "asymmetry": 0.01, "isotope": "105Pd", "quadrupole_coupling_size_MHz": 60.8, "highest_NQR_line_MHz": 18.2}, "Pd2": {"Vzz_1e21_V_per_m2": 5.83, "asymmetry": 0.83, "isotope": "105Pd", "quadrupole_coupling_size_MHz": 93.1, "highest_NQR_line_MHz": 25.3}, "Au1": {"Vzz_1e21_V_per_m2": 11.7, "asymmetry": 0.65, "Vzz_axis": "along b", "isotope": "197Au", "quadrupole_coupling_size_MHz": 155, "highest_NQR_line_MHz": 82.8}, "Au2": {"Vzz_1e21_V_per_m2": 13.0, "asymmetry": 0.11, "Vzz_axis": "at 51° to its shortest bond (to Zn)", "isotope": "197Au", "quadrupole_coupling_size_MHz": 171, "highest_NQR_line_MHz": 85.9}, "Zn1": {"Vzz_1e21_V_per_m2": 2.63, "asymmetry": 0.28, "isotope": "67Zn", "quadrupole_coupling_size_MHz": 7.76, "highest_NQR_line_MHz": 2.29}, "Zn2": {"Vzz_1e21_V_per_m2": -1.85, "asymmetry": 0.61, "isotope": "67Zn", "quadrupole_coupling_size_MHz": 5.46, "highest_NQR_line_MHz": 1.54}}}, "structure": {"cell": {"a": 8.578, "b": 3.954, "c": 5.572, "beta": 103.74}, "sites": [["Pd", "2a", 0, 0, 0], ["Pd", "2a", 0.3231, 0, 0.6893], ["Au", "2a", 0.3271, 0, 0.1859], ["Au", "2a", 0.6531, 0, 0.3757], ["Zn", "2a", 0.6659, 0, 0.8682], ["Zn", "2a", 0.9851, 0, 0.5243]], "relaxed_in": "r²SCAN", "starting_structure": "a calculated one from the Open Quantum Materials Database"}, "ground_state": {"method": "r²SCAN", "program": "our DFT code", "energy_above_hull_meV_per_atom": 31, "magnetic_order": "none"}, "notes_on_the_results": {"notes": ["By Löwdin's projections in our DFT code, Au1's d orbitals hold 9.77 electrons, and dxy + dx²−y² − (dxz + dyz)/2 − dz² is −0.02, with z along the axis of Vzz; Au2's d orbitals hold 9.76 electrons, and dxy + dx²−y² − (dxz + dyz)/2 − dz² is 0.00, with z along the axis of Vzz. These counts move charge from anions to cations, so they compare only between sites with like neighbours, and to about 0.03 electron. A positive imbalance makes Vzz more positive, but uneven p orbitals, which aren't counted, often outweigh it.", "The gradient at Pd1 and Pd2 is what is left of large parts that cancel. In our repeats of gradients over 0.3 × 10²¹ V/m² that passed our other checks, our DFT code's and VASP's sizes differed by over a quarter at 3 of 36 sites of Pd.", "The gradient at Au1 and Au2 is less sure than the known error says. Those of linear gold(I) were 11 to 38% too small, and those of square-planar gold(III) up to 1.9 mm/s off, most of all where the measured one is near zero.", "At Pd1, Pd2, Zn1 and Zn2, a coarser mesh of k-points may change the gradient by up to a quarter, or by 0.04 × 10²¹ V/m² where it is small.", "Where the asymmetry is near 1, Vzz's sign and axis say little."]}, "run_times": {"this_property": ["Our DFT code, r²SCAN single point with electric field gradients (6 atoms, 4,500 k-points): 81 s on 16 vCPUs (Intel Xeon).", "Our DFT code, r²SCAN single point with electric field gradients on a coarser k-mesh as a check (6 atoms, 2,160 k-points): 1.7 min on 4 vCPUs (Intel Xeon).", "Our DFT code, r²SCAN single point (6 atoms, 972 k-points): 74 s on 4 vCPUs (AMD EPYC).", "Together these used 33 vCPU-minutes."]}}